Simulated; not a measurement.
{"material": "Pt(111) on Nb₂C(01−11) (anti-CdI₂ structure)", "family": "metal films on ceramics with which they would react", "design": {"metal": "Pt(111)", "substrate": "Nb2C(01-11)"}, "interface": "Pt(111) on Nb₂C(01−11) (anti-CdI₂ structure)", "metal_structure": "fcc", "model": "A clean film on a clean face, at 0 K. It is strained to a common cell with at least six of its atoms to a layer, and never to a smaller one or a multiple of that, even where the two lattices match, so it usually meets the face at many different sites. The work of adhesion is the work to part them, or twice the metal's surface energy if that is less. The contact angle follows from it by the Young–Dupré equation.", "method": "r²SCAN+rVV10 with PAW at 450 eV, in the DFT code. The learned potential PET-MAD searched for the face's reconstruction and the film's placing, and DFT relaxed the lowest that it found, with the ceramic's lower half held and the film's outer layers rigid. There is no dipole correction. Each material's crystal and surface energy, and an insulator's band edges, were calculated once beforehand, and aren't among this design's timed runs.", "check_against_measurements": {"summary": "This method failed its check. On 45 pairs that would react, changes in the work of adhesion were 1.3 J/m² from those of liquid drops, mostly read at second hand, where 0.45 was allowed and predicting none gives 0.94. Under half of the large changes had the right sign. The drops' works were divided by 0.78, for temperature. A real drop lies on the products of its reaction, while this film lies on the unreacted crystal. The angle was not scored, and the height and any barrier are unchecked.", "properties": {}}, "work_of_adhesion_J_per_m2": 4.2, "work_to_part_J_per_m2": 4.53, "work_to_part_before_sides_relax_J_per_m2": 5.07, "work_to_part_by_PET_MAD_J_per_m2": 3.85, "given_back_as_sides_relax_J_per_m2": {"film": 0.23, "ceramic": 0.31}, "contact_angle_degrees": 0, "metal_surface_energy_J_per_m2": 2.1, "ceramic_surface_energy_mean_of_both_faces_J_per_m2": 2.74, "first_layer_above_highest_ceramic_atom_angstrom": 2.13, "first_layer_to_nearest_ceramic_atom": {"Pt–Nb": {"least_angstrom": 2.5, "mean_angstrom": 2.66, "film_atoms": 8, "film_atoms_near_the_least": 8, "near_means_within_angstrom": 0.35}, "Pt–C": {"least_angstrom": 2.25, "mean_angstrom": 3.06, "film_atoms": 8, "film_atoms_near_the_least": 1, "near_means_within_angstrom": 0.35}}, "in_the_top_angstrom_of_a_cell_of_the_bare_face": "1 C and 2 Nb", "area_angstrom2": 53.1, "film_principal_strains": [0.0197, -0.0245], "angle_as_laid_between_film_shortest_in_plane_bond_and_face_shortest_repeat_degrees": 31.1, "k_mesh": [4, 4, 1], "crystals": ["Nb₂C is indexed in P-3m1, with a = 3.127 Å, c = 4.972 Å, as DFT relaxed it. It started from the Materials Project's entry mp-2318, which PET-MAD relaxed first."], "structure_relaxed_by_PET_MAD": {"cell_angstrom": [[-4.69, -5.661, 0.0], [4.69, -5.661, 0.0], [0.0, 0.0, 27.577]], "elements": ["Nb", "Nb", "Nb", "C", "C", "C", "Nb", "Nb", "Nb", "Nb", "Nb", "Nb", "C", "C", "C", "Nb", "Nb", "Nb", "Nb", "Nb", "Nb", "C", "C", "C", "Nb", "Nb", "Nb", "Nb", "Nb", "Nb", "C", "C", "C", "Nb", "Nb", "Nb", "Pt", "Pt", "Pt", "Pt", "Pt", "Pt", "Pt", "Pt", "Pt", "Pt", "Pt", "Pt", "Pt", "Pt", "Pt", "Pt", "Pt", "Pt", "Pt", "Pt", "Pt", "Pt", "Pt", "Pt", "Pt", "Pt", "Pt", "Pt", "Pt", "Pt", "Pt", "Pt"], "positions_angstrom": [[-0.0, -4.595, 5.521], [3.126, -4.595, 5.521], [-3.127, -4.595, 5.521], [-1.564, -3.123, 5.5], [1.563, -3.123, 5.5], [-0.0, -8.785, 5.5], [0.0, -1.643, 5.826], [-1.563, -7.304, 5.826], [1.564, -7.304, 5.826], [-1.563, -3.311, 7.8], [1.564, -3.311, 7.8], [0.0, -8.972, 7.8], [0.0, -1.775, 7.972], [-1.563, -7.437, 7.972], [1.564, -7.437, 7.972], [3.127, -5.909, 8.168], [-3.127, -5.909, 8.168], [0.0, -5.909, 8.168], [0.003, -1.962, 10.172], [-1.572, -7.64, 10.173], [1.569, -7.641, 10.178], [3.132, -6.125, 10.387], [-3.126, -6.115, 10.378], [-0.006, -6.132, 10.375], [-1.56, -4.606, 10.494], [1.563, -4.616, 10.47], [0.002, -10.27, 10.508], [3.116, -6.279, 12.668], [-3.11, -6.25, 12.636], [-0.009, -6.299, 12.62], [-1.566, -4.76, 12.728], [1.541, -4.795, 12.61], [0.019, -10.42, 12.68], [0.012, -3.308, 12.84], [-1.586, -9.03, 12.897], [1.581, -8.934, 12.967], [1.375, -14.77, 15.132], [1.377, -17.679, 14.971], [-1.049, -13.436, 14.977], [-0.972, -18.97, 14.992], [1.274, -20.522, 15.424], [-0.998, -16.227, 14.941], [-1.027, -21.926, 15.155], [-3.404, -17.669, 15.146], [0.541, -13.426, 17.5], [0.553, -16.236, 17.405], [2.874, -17.662, 17.479], [-1.804, -17.635, 17.458], [0.527, -19.01, 17.532], [-1.769, -14.83, 17.53], [-1.782, -20.465, 17.504], [0.527, -21.937, 17.581], [-0.228, -11.986, 19.81], [-0.228, -14.817, 19.81], [2.117, -16.233, 19.81], [-2.573, -16.233, 19.81], [-0.228, -17.648, 19.81], [2.117, -19.063, 19.81], [-2.573, -19.063, 19.81], [-0.228, -20.478, 19.81], [1.336, -14.817, 22.077], [1.336, -17.648, 22.077], [-1.01, -13.402, 22.077], [-1.01, -19.063, 22.077], [1.336, -20.478, 22.077], [-1.01, -16.233, 22.077], [-1.01, -21.894, 22.077], [-3.355, -17.648, 22.077]]}, "structure_relaxed_by_DFT": {"cell_angstrom": [[-4.69, -5.661, 0.0], [4.69, -5.661, 0.0], [0.0, 0.0, 27.577]], "elements": ["Nb", "Nb", "Nb", "C", "C", "C", "Nb", "Nb", "Nb", "Nb", "Nb", "Nb", "C", "C", "C", "Nb", "Nb", "Nb", "Nb", "Nb", "Nb", "C", "C", "C", "Nb", "Nb", "Nb", "Nb", "Nb", "Nb", "C", "C", "C", "Nb", "Nb", "Nb", "Pt", "Pt", "Pt", "Pt", "Pt", "Pt", "Pt", "Pt", "Pt", "Pt", "Pt", "Pt", "Pt", "Pt", "Pt", "Pt", "Pt", "Pt", "Pt", "Pt", "Pt", "Pt", "Pt", "Pt", "Pt", "Pt", "Pt", "Pt", "Pt", "Pt", "Pt", "Pt"], "positions_angstrom": [[-0.0, -4.595, 5.521], [3.126, -4.595, 5.521], [-3.127, -4.595, 5.521], [-1.564, -3.123, 5.5], [1.563, -3.123, 5.5], [-0.0, -8.785, 5.5], [0.0, -1.643, 5.826], [-1.563, -7.304, 5.826], [1.564, -7.304, 5.826], [-1.563, -3.311, 7.8], [1.564, -3.311, 7.8], [0.0, -8.972, 7.8], [0.0, -1.775, 7.972], [-1.563, -7.437, 7.972], [1.564, -7.437, 7.972], [3.127, -5.909, 8.168], [-3.127, -5.909, 8.168], [0.0, -5.909, 8.168], [0.009, -1.947, 10.173], [-1.572, -7.622, 10.18], [1.571, -7.625, 10.175], [3.142, -6.096, 10.373], [-3.123, -6.088, 10.366], [-0.004, -6.1, 10.362], [-1.557, -4.564, 10.503], [1.571, -4.578, 10.462], [0.008, -10.22, 10.492], [3.132, -6.221, 12.632], [-3.111, -6.186, 12.618], [0.001, -6.233, 12.591], [-1.559, -4.704, 12.712], [1.562, -4.752, 12.58], [0.021, -10.378, 12.645], [0.035, -3.279, 12.859], [-1.574, -8.988, 12.902], [1.575, -8.895, 12.953], [1.368, -14.771, 15.14], [1.363, -17.723, 14.929], [-1.076, -13.444, 14.964], [-1.012, -18.942, 14.978], [1.216, -20.524, 15.406], [-1.057, -16.218, 14.895], [-1.077, -21.92, 15.185], [-3.467, -17.683, 15.163], [0.509, -13.455, 17.454], [0.529, -16.275, 17.319], [2.847, -17.701, 17.43], [-1.817, -17.66, 17.405], [0.501, -19.036, 17.477], [-1.786, -14.867, 17.46], [-1.802, -20.483, 17.469], [0.505, -21.977, 17.53], [-0.234, -12.024, 19.732], [-0.234, -14.855, 19.732], [2.112, -16.27, 19.732], [-2.579, -16.27, 19.732], [-0.234, -17.685, 19.732], [2.112, -19.101, 19.732], [-2.579, -19.101, 19.732], [-0.234, -20.516, 19.732], [1.33, -14.855, 21.998], [1.33, -17.685, 21.998], [-1.015, -13.439, 21.998], [-1.015, -19.101, 21.998], [1.33, -20.516, 21.998], [-1.015, -16.27, 21.998], [-1.015, -21.931, 21.998], [-3.36, -17.685, 21.998]]}, "work_of_adhesion_is_capped": "The calculated work to part is larger than the metal's own work of cohesion, so the work of adhesion is the latter. The work to part is the interface's, and a margin of under about 0.1 J/m² doesn't settle which would break first.", "notes_on_the_results": {"warnings": ["By PET-MAD's energies of known phases, these two would react, by 0.45 eV an atom. This is their contact before any new phase has grown."]}, "run_times": ["search of a film's placings with PET-MAD (68 atoms): 52 s on 16 vCPUs (AMD EPYC).", "r²SCAN+rVV10 relaxation of a slab, 5 runs (32 to 68 atoms): 36 to 256 s each on 16 vCPUs (AMD EPYC, Intel Xeon)."]}